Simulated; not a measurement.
{"formula": "Sc2FeRhGa4", "space_group": "Amm2", "property": "Bader charges", "method": {"name": "r²SCAN, with Bader's analysis of the density", "program": "our DFT code", "known_error": "In our tests on over 100 crystals, our DFT code's and VASP's mean charges of an element differed by 0.01 e in the median, and by about 0.3 e at most, in perchlorates, where our DFT code's match a calculation with all the electrons."}, "notes": ["Sites are numbered by element in the order of the structure's list, and are given only where an element's atoms differ by 0.05 e or more.", "A Bader charge is not an oxidation state: in a salt it's usually smaller, and in an alloy it also counts how the atoms share the space.", "Our own script averages the atoms' charges, and gives any maximum of the density on a bond between two like atoms of a non-metal or metalloid to those atoms.", "Electrons between the atoms, as in an electride, count as an atom's unless the density has a maximum there.", "The remaining notes are on the crystal's structure and ground state.", "r²SCAN puts the magnetic metals Cr, Fe and Co too low in energy beside many of their compounds, so one that has been made can seem unstable, most of all where that element is among its competing phases.", "r²SCAN can give a metal moments that are too large, or that the real one lacks, and can choose the wrong order."], "caution": "The crystal's structure or ground state is in some doubt; see the notes after the results.", "values": {"mean_charges_e": {"Sc": 1.56, "Fe": -0.42, "Rh": -1.27, "Ga": -0.36}, "charges_of_unlike_sites_e": {"Sc1": 1.54, "Sc2": 1.59, "Ga1": -0.45, "Ga2": -0.27}, "mean_basin_volumes_Å3": {"Sc": 11.5, "Fe": 16.1, "Rh": 21.0, "Ga": 17.6}}, "structure": {"cell": {"a": 6.309, "b": 4.194, "c": 9.851}, "sites": [["Sc", "2a", 0, 0, 0], ["Sc", "2b", 0.5, 0, 0.1628], ["Fe", "2a", 0, 0, 0.29], ["Rh", "2b", 0.5, 0, 0.8795], ["Ga", "4c", 0.1973, 0, 0.712], ["Ga", "4c", 0.2979, 0, 0.4533]], "relaxed_in": "r²SCAN", "starting_structure": "a calculated one from the Open Quantum Materials Database"}, "ground_state": {"method": "r²SCAN", "program": "our DFT code", "energy_above_hull_meV_per_atom": 93, "magnetic_order": "antiferromagnetic"}, "notes_on_the_results": {"notes": ["The remaining notes are on the crystal's structure and ground state.", "In its magnetic order, a distortion strains the crystal by up to 1.3% and shifts atoms by up to 0.07 Å, which is averaged out in the structure that is given."]}, "run_times": {"this_property": ["Our DFT code, r²SCAN single point with Bader charges (16 atoms, 350 k-points, spin-polarised): 93 s on 16 vCPUs (AMD EPYC)."]}}